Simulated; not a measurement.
{"material": "amorphous Zr₄₇Al₃₁Hf₁₁Y₁₁ oxynitride with 12% N", "nominal_atomic_percent": {"Al": 11.53, "Hf": 4.09, "N": 7.54, "O": 55.27, "Y": 4.09, "Zr": 17.48}, "how_its_cells_were_made": "The learned potential PET-MAD-S 1.6 cooled 6 melts of about 100 atoms (starting temperature 3500 to 4100 K) at 77 to 91 K/ps, with its pressure corrected to DFT's, to 45% of their starting temperature, and then to 300 K in a few ps. VASP, in r²SCAN+rVV10 without spin, then relaxed each glass's atoms and volume at 0 K. Springs kept the hot anions from pairing. So fast a quench leaves more disorder than a real glass has, and the composition may really crystallise or unmix.", "cell": "Number 4 of 6. One cell's values scatter about the glass's.", "atoms_in_the_cell": {"Al": 12, "Hf": 4, "N": 8, "O": 56, "Y": 4, "Zr": 18}, "structure": {"method": "A learned potential's quench, last relaxed in r²SCAN+rVV10 by our DFT code.", "cubic_cell_side_angstrom": 10.771, "positions_angstrom": {"Al": [[1.13, 3.23, 6.61], [8.09, 0.82, 0.88], [1.8, 0.77, 5.22], [6.22, 3.96, 0.24], [0.55, 9.1, 5.01], [3.94, 6.74, 7.35], [4.72, 1.21, 0.53], [7.2, 1.77, 4.08], [10.33, 9.29, 0.64], [9.12, 2.47, 6.27], [5.53, 4.26, 3.92], [5.08, 6.37, 9.53]], "Hf": [[3.27, 4.43, 1.45], [5.48, 7.17, 1.81], [0.76, 6.88, 2.26], [5.05, 9.76, 5.07]], "N": [[1.17, 7.57, 4.18], [9.76, 7.87, 1.72], [2.02, 6.04, 0.54], [5.55, 5.94, 7.83], [4.41, 0.95, 9.46], [10.1, 5.29, 2.62], [4.98, 8.07, 10.37], [2.92, 6.37, 5.96]], "O": [[2.04, 3.04, 2.09], [0.54, 6.28, 8.01], [10.7, 0.13, 1.44], [4.05, 3.46, 4.3], [4.69, 5.46, 2.82], [7.94, 2.66, 7.61], [8.12, 0.91, 2.65], [1.07, 10.44, 3.8], [3.38, 8.95, 4.28], [8.42, 5.28, 8.01], [7.04, 9.29, 5.34], [5.26, 5.49, 0.3], [10.07, 5.71, 10.09], [6.96, 3.46, 3.22], [10.33, 2.49, 2.33], [8.64, 1.15, 5.16], [2.14, 5.38, 3.05], [4.7, 8.35, 6.86], [10.41, 2.86, 7.38], [5.46, 7.67, 4.03], [2.04, 4.03, 7.91], [10.61, 8.8, 9.63], [1.4, 8.8, 1.17], [3.28, 6.48, 9.01], [6.4, 5.16, 5.22], [7.97, 7.32, 10.18], [9.61, 0.02, 7.74], [2.58, 9.19, 8.99], [3.33, 0.61, 4.38], [9.19, 3.73, 5.01], [6.5, 9.93, 8.73], [7.34, 6.31, 2.34], [6.58, 8.81, 1.75], [3.57, 7.94, 1.97], [2.41, 1.94, 6.51], [6.38, 3.52, 9.33], [1.46, 1.0, 9.18], [2.75, 3.49, 10.34], [8.5, 1.86, 10.27], [10.53, 8.29, 6.56], [8.1, 8.14, 7.52], [3.4, 0.39, 1.36], [5.8, 0.65, 4.19], [8.49, 6.84, 4.82], [6.41, 2.64, 5.56], [4.72, 0.15, 6.72], [9.65, 9.59, 4.46], [6.38, 0.56, 0.42], [1.32, 10.21, 6.29], [4.97, 2.95, 1.03], [0.92, 4.5, 5.4], [4.68, 2.94, 7.4], [0.09, 3.42, 10.06], [8.65, 10.01, 0.3], [7.94, 4.35, 0.36], [0.55, 1.98, 4.74]], "Y": [[8.11, 8.41, 3.3], [0.94, 1.89, 0.54], [6.67, 7.15, 6.15], [6.72, 1.33, 8.93]], "Zr": [[6.96, 9.04, 10.49], [2.65, 9.87, 2.63], [8.32, 5.05, 3.91], [0.7, 10.14, 8.3], [4.48, 1.97, 5.49], [3.09, 2.33, 8.63], [2.81, 7.89, 10.63], [8.8, 9.65, 6.37], [8.88, 6.11, 0.94], [8.99, 3.66, 9.33], [10.08, 0.83, 3.4], [3.39, 6.87, 4.08], [1.31, 5.03, 9.55], [0.94, 6.41, 6.0], [9.43, 7.02, 8.55], [6.37, 4.08, 7.23], [4.47, 9.85, 8.44], [0.64, 3.82, 3.43]]}}, "density": {"method": "The volume that VASP's r²SCAN+rVV10 gave after the learned potential's quench.", "known_error": "It was 4% from the measured density (root mean square) in 45 oxide glasses and dense films.", "g_per_cm3": 5.37}, "thermal_conductivity": {"method": "Calculated by the harmonic theory of Allen and Feldman, in r²SCAN+rVV10 without spin, by our plane-wave PAW DFT code. That relaxed the cell's atoms again at its volume, to 0.003 eV/Å, and found its force constants by perturbation theory, at 500 eV and Γ. They were interpolated to 4×4×4 wavevectors, with the long-ranged forces of the Born charges. A mode's diffusivity sums its couplings to the others by the heat flux, and we gave that sum's delta function a Gaussian's standard deviation of 1.2 meV, which is four spacings of the lower half of the modes. The modes have Bose–Einstein statistics, and the structure is frozen at every temperature. Anharmonicity, the long free paths of sound waves, any electrons' heat and a film's interfaces are left out.", "known_error": "It usually reads low, and it failed its check on films. For about 55 bulk oxide glasses at room temperature, it gave a median 0.8 of the measured value, and 0.65 to 1.1 for eight in ten. About a quarter of those were measured as diffusivities, which we multiplied by our own heat capacities. For 19 oxide and nitride films the median was 0.8 too, but that range was 0.5 to 1.6, and it predicted the changes between one laboratory's films no better than assuming none. In–Zn and In–Ga–Zn oxides read 0.45 to 0.75, and no oxide of Hf or Zr could be checked. Other temperatures are nearly unchecked, and the cold values can be much lower still, as Si₃N₄'s was at 100 K.", "at_300_k_w_per_m_k": 0.976, "along_x_y_and_z_at_300_k_w_per_m_k": [0.958, 0.993, 0.977], "by_temperature_w_per_m_k": {"100 K": 0.453, "150 K": 0.648, "200 K": 0.794, "250 K": 0.9, "300 K": 0.976, "400 K": 1.07, "500 K": 1.13, "600 K": 1.16}}, "dielectric_response": {"method": "Perturbation theory in r²SCAN+rVV10 by our DFT code, on a shifted 2×2×2 mesh, with the ions' part from the harmonic modes at Γ. One soft mode can dominate that part in a cell.", "known_error": "These weren't themselves checked against measurements. In 356 oxide cells both constants were a median 2% above those of a method in VASP, whose static constant erred by about 25% against measured oxides. That one was 1.6 to 1.8 times too high for five of nine films with much La or Zr, and only 0.4 to 0.6 of the four highest measured constants, those of Nb₂O₅, SrTa₂O₆, LaLuO₃ and a bismuth borate.", "electronic_dielectric_constant": 4.4, "static_dielectric_constant": 19.3, "mean_born_charges_e": {"Al": 2.97, "Hf": 4.66, "N": -2.89, "O": -2.4, "Y": 3.81, "Zr": 4.89}}, "run_times": ["r²SCAN+rVV10 relaxation, perturbation theory with a field and Allen–Feldman sums in our DFT code (102 atoms): 525 s on 16 vCPUs (AMD EPYC)."]}